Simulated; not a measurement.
{"formula": "C18H12F3NO3", "space_group": "P-1", "property": "orbital make-up of the electronic states", "method": {"name": "r²SCAN+rVV10, with Löwdin's projections of the states", "program": "our DFT code", "known_error": "In our tests on 61 crystals, our DFT code and VASP agreed within 0.05 eV on a centre and 1 point on a share nine times in ten, but another choice of orbitals often changes a share by 10 to 60% of itself, and typically moves a centre by 0.1 eV, or by 0.3 for an early metal's d and 0.7 for a metal's p."}, "notes": ["Our DFT code projects the states on free atoms' orbitals, made orthogonal by Löwdin's method, and our own script averages over energy, so counts and shares are approximate.", "A shell's centre is the mean energy of the middle 80% of its filled states, over all its element's atoms, and its marks are the means around their 10% and 90% points. Its count includes its share of the bonds, so a formally empty shell has one too.", "Energies are from the valence-band top, and states are counted down to −12 eV. A shell may have gaps between its marks, so its centre is a mean and needn't be a level. Weight in a distant band can pull a mark far out, and the centre too.", "The shares of the highest filled and the lowest empty state are means over any states that are degenerate with them. Those within 0.3 eV can differ, since a flatter band nearby can outweigh that state.", "The rest of the states lies in shells that aren't named, such as most elements' outer s, or in no orbital, as between the atoms.", "The remaining notes are on the crystal's structure and ground state.", "In a crystal of molecules, the gap in r²SCAN+rVV10 was typically 35 to 45% narrower than by G₀W₀ in our tests."], "caution": "Some of these results are doubtful; see the notes after them.", "structure": {"cell": {"a": 6.572, "b": 9.479, "c": 12.165, "alpha": 77.01, "beta": 84.3, "gamma": 80.77}, "sites": [["C", "2i", 0.0245, 0.3149, 0.3617], ["C", "2i", 0.0795, 0.7177, 0.9517], ["C", "2i", 0.1534, 0.8747, 0.5872], ["C", "2i", 0.1737, 0.3965, 0.3184], ["C", "2i", 0.1651, 0.6376, 0.5739], ["C", "2i", 0.2466, 0.8378, 0.3086], ["C", "2i", 0.2703, 0.6925, 0.8768], ["C", "2i", 0.2327, 0.8703, 0.192], ["C", "2i", 0.3414, 0.5512, 0.8613], ["C", "2i", 0.397, 0.1735, 0.8342], ["C", "2i", 0.3651, 0.3595, 0.2551], ["C", "2i", 0.3828, 0.2062, 0.7178], ["C", "2i", 0.3764, 0.808, 0.8242], ["C", "2i", 0.4416, 0.2173, 0.2408], ["C", "2i", 0.4385, 0.8001, 0.3545], ["C", "2i", 0.4614, 0.7672, 0.4802], ["C", "2i", 0.4106, 0.8653, 0.1202], ["C", "2i", 0.4789, 0.4736, 0.2052], ["H", "2i", 0.1415, 0.5066, 0.3341], ["H", "2i", 0.1059, 0.8453, 0.3628], ["H", "2i", 0.0822, 0.8998, 0.1577], ["H", "2i", 0.2577, 0.1782, 0.8898], ["H", "2i", 0.2331, 0.2374, 0.6821], ["H", "2i", 0.2574, 0.4616, 0.9013], ["H", "2i", 0.3597, 0.1265, 0.2797], ["H", "2i", 0.3179, 0.9181, 0.8337], ["H", "2i", 0.4222, 0.583, 0.2176], ["H", "2i", 0.4427, 0.3386, 0.4952], ["H", "2i", 0.4639, 0.1491, 0.4974], ["H", "2i", 0.4004, 0.8906, 0.0294], ["O", "2i", 0.0223, 0.1719, 0.3544], ["O", "2i", 0.1923, 0.9968, 0.5765], ["O", "2i", 0.2248, 0.5213, 0.5475], ["N", "2i", 0.2667, 0.7599, 0.547], ["F", "2i", 0.0343, 0.8578, 0.9631], ["F", "2i", 0.089, 0.315, 0.0868], ["F", "2i", 0.097, 0.6342, 0.0572]], "relaxed_in": "r²SCAN+rVV10", "starting_structure": "a measured one from the Crystallography Open Database"}, "values": {"filled_shells": {"C 2p": {"electrons_per_atom": 2.6, "centre_eV": -4.69, "lower_mark_eV": -9.5, "upper_mark_eV": -0.7}, "H 1s": {"electrons_per_atom": 0.7, "centre_eV": -5.29, "lower_mark_eV": -9.3, "upper_mark_eV": -2.6}, "O 2p": {"electrons_per_atom": 4.5, "centre_eV": -3.91, "lower_mark_eV": -8.0, "upper_mark_eV": -0.9}, "N 2p": {"electrons_per_atom": 3.3, "centre_eV": -5.61, "lower_mark_eV": -11.0, "upper_mark_eV": -1.2}, "F 2p": {"electrons_per_atom": 5.2, "centre_eV": -5.87, "lower_mark_eV": -9.4, "upper_mark_eV": -4.0}}, "shares_within_0.3_eV_of_the_valence_band_top_percent": {"C 2p": 82, "O 2p": 14, "H 1s": 1, "F 2p": 1, "the rest": 1}, "shares_within_0.3_eV_of_the_conduction_band_bottom_percent": {"C 2p": 79, "O 2p": 16, "N 2p": 1, "F 2p": 1, "the rest": 3}, "shares_of_the_highest_filled_state_percent": {"C 2p": 80, "O 2p": 17, "F 2p": 1, "N 2p": 1, "H 1s": 1, "the rest": 1}, "shares_of_the_lowest_empty_state_percent": {"C 2p": 79, "O 2p": 17, "N 2p": 1, "F 2p": 1, "the rest": 3}}, "ground_state": {"method": "r²SCAN+rVV10", "program": "our DFT code", "energy_above_hull_meV_per_atom": 267, "magnetic_order": "none"}, "notes_on_the_results": {"notes": ["What a shell has below the lowest energy that is counted, as in the 2s bands of N, O and F, is left out, so its count can be short. That limit may run through a band here, so the marks and centres of N 2p may depend on it.", "The remaining notes are on the crystal's structure and ground state.", "The crystal's relaxation moved far from the starting structure.", "Its volume ends 9% smaller than in the measured structure from which it began. The calculation leaves out thermal and zero-point expansion."]}, "run_times": {"this_property": ["Our DFT code, r²SCAN+rVV10 single point with density of states (74 atoms, 36 k-points, 270-point k-mesh for the density of states): 7.2 min on 16 vCPUs (Intel Xeon)."]}}